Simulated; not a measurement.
{"formula": "Cs2AgHCl6", "space_group": "P4_2/mnm", "property": "electric field gradients and quadrupole couplings", "method": {"name": "r²SCAN+rVV10", "program": "dft", "known_error": "In our tests on 74 crystals, 83 quadrupole couplings of various elements lay typically 10% from the measured ones, and within 25% four times in five, though small ones can be far off."}, "notes": ["The gradients are for atoms at rest. Vzz is the tensor's principal value of largest size. A coupling is the size of eQVzz/h, for the isotope's tabulated quadrupole moment Q (Stone, IAEA, INDC(NDS)-0833, 2021). A site's number counts its element's sites in the structure's order.", "Our tests had no ²H.", "The remaining notes are on the crystal's structure and ground state.", "The gap of a halide in r²SCAN+rVV10 is typically 25 to 35% too narrow, by our tests."], "values": {"sites": {"Cs": {"Vzz_1e21_V_per_m2": 0.7, "asymmetry": 0.13, "isotope": "133Cs", "quadrupole_coupling_size_MHz": 0.058, "highest_NQR_line_MHz": 0.012}, "Ag": {"Vzz_1e21_V_per_m2": -3.23, "asymmetry": 0.5}, "H": {"Vzz_1e21_V_per_m2": 0.37, "asymmetry": 0.06, "isotope": "2H", "quadrupole_coupling_size_MHz": 0.026, "highest_NQR_line_MHz": 0.02}, "Cl1": {"Vzz_1e21_V_per_m2": 24.9, "asymmetry": 0.18, "Vzz_axis": "along c (towards a neighbouring Ag)", "isotope": "35Cl", "quadrupole_coupling_size_MHz": 49.2, "highest_NQR_line_MHz": 24.7}, "Cl2": {"Vzz_1e21_V_per_m2": 25.6, "asymmetry": 0.08, "Vzz_axis": "at right angles to c (towards a neighbouring Ag)", "isotope": "35Cl", "quadrupole_coupling_size_MHz": 50.6, "highest_NQR_line_MHz": 25.3}, "Cl3": {"Vzz_1e21_V_per_m2": 14.3, "asymmetry": 0.0, "Vzz_axis": "at right angles to c (towards a neighbouring H)", "isotope": "35Cl", "quadrupole_coupling_size_MHz": 28.3, "highest_NQR_line_MHz": 14.2}}}, "structure": {"cell": {"a": 7.221, "c": 10.633}, "sites": [["Cs", "4d", 0, 0.5, 0.25], ["Ag", "2a", 0, 0, 0], ["H", "2b", 0, 0, 0.5], ["Cl", "4e", 0, 0, 0.2174], ["Cl", "4f", 0.2243, 0.2243, 0], ["Cl", "4g", 0.3449, 0.6551, 0]], "relaxed_in": "r²SCAN+rVV10", "starting_structure": "a calculated one from the Alexandria database"}, "ground_state": {"method": "r²SCAN+rVV10", "program": "dft", "energy_above_hull_meV_per_atom": 32, "magnetic_order": "none"}, "notes_on_the_results": {"notes": ["By Löwdin's projections, Cl1's p orbital along the axis of Vzz holds 1.54 electrons, and the two across it 1.90 each on average; Cl2's p orbital along the axis of Vzz holds 1.53 electrons, and the two across it 1.91 each on average; Cl3's p orbital along the axis of Vzz holds 1.62 electrons, and the two across it 1.89 each on average. These counts move charge from anions to cations, so they compare only between sites with like neighbours, and to about 0.03 electron. In our tests such counts followed large changes of a gradient, but not always those of about 10%.", "The remaining notes are on the crystal's structure and ground state.", "The crystal's relaxation began in space group P2_1/c with 20 atoms in the primitive cell, and ended within 0.03 Å of the higher symmetry of space group P4_2/mnm."]}, "run_times": {"this_property": ["r²SCAN+rVV10 single point with electric field gradients (20 atoms, 72 k-points): 14 s on 16 vCPUs (Intel Xeon).", "r²SCAN+rVV10 single point (20 atoms, 72 k-points): 21 s on 16 vCPUs (Intel Xeon).", "Together these used 9.3 vCPU-minutes."]}}